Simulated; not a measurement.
{"material": "amorphous SiO₂/largely crystalline HfO₂ with an oxide layer of 50% Ga and 50% Sn", "family": "dipole layers between amorphous silica and largely crystalline hafnia", "design": {"dopant": "Sn", "codopant": "Ga", "share": 50}, "added_cations_1e14_per_cm2": {"Ga": 3.63, "Sn": 3.63}, "method": "Learned potentials made this structure. NEP89 quenched the two films, and PET-MAD relaxed them, and then, with every mass set to 25 u, melted the middle of the stack at 5000 K, held it at 3200 K for 4.5 ps, cooled it to 1400 K in 9 ps and then to 100 K, and relaxed it. r²SCAN at 500 eV (PAW, Γ point, dipole correction) then relaxed it for up to 12 steps, towards 0.12 eV/Å. Atoms tagged 0 stayed where the potentials put them, and those tagged 2 moved as one body. The undoped stacks' and crystalline oxides' values were calculated beforehand in the DFT code, with the same PAW files. A threshold shift is the vacuum step of a blank, which is the same stack with a layer of HfO₂, less this stack's.", "check_against_measurements": "This method missed its check: for six elements, differences between mean shifts were 0.32 V off, where 0.25 was allowed and predicting no change gives 0.44. That supports a large change's direction, and not its size. The other quantities are unchecked. No measured shift was compared for Ga. No measured shift was compared for Sn.", "limits": "There is no silicon channel, gate metal or fixed charge, and the layer was put at the interface by hand. The potentials have no explicit long-range electrostatics. PET-MAD's energies favour large dipoles more than r²SCAN's do, so it probably exaggerates differences between layers. The slab's free faces can set its gap. The melt's height is fixed by an assumed volume for each oxide, which the added thickness mostly repeats.", "note": "This is one small glass. Its step scatters from glass to glass by 0.6 to 1.2 V, depending on the layer, so only the mean of many is a prediction. A state's shares are as the DFT code divides it among the atoms, and another division would give other shares.", "zero_of_the_shifts": "The blank only adds HfO₂ to HfO₂, which should shift nothing, yet its vacuum step lies 0.26 ± 0.05 V from that of the stack with no layer, for an unknown cause. So the zero of these shifts is unsure by about that much, and those from the blank were mostly more negative than the measured ones.", "threshold_shift_of_all_cells_V": {"mean": 0.035, "standard_error": 0.071, "cells": 122, "mean_from_the_stack_with_no_layer": 0.296}, "r2SCAN": {"vacuum_step_hafnia_less_silica_eV": -1.312, "slab_gap_eV": 3.049, "highest_filled_state_shares": {"O": 0.94, "Si": 0.0, "Hf": 0.05, "Ga": 0.0, "Sn": 0.0}, "lowest_empty_state_shares": {"O": 0.58, "Si": 0.06, "Hf": 0.03, "Ga": 0.03, "Sn": 0.3}, "threshold_shift_V": -0.365, "largest_force_left_eV_per_angstrom": 0.109, "dopants": {"Ga": {"effective_coordination_number": 3.99, "oxygen_bond_angstrom": 1.879, "share_of_its_oxygens_on_Si": 0.13, "share_of_its_oxygens_on_Hf": 0.73}, "Sn": {"effective_coordination_number": 4.73, "oxygen_bond_angstrom": 2.014, "share_of_its_oxygens_on_Si": 0.42, "share_of_its_oxygens_on_Hf": 0.53}}, "Si_O_Si_bridges": 42, "oxygens_on_one_Si": 12, "O_O_bonds": 0}, "structure_from_the_learned_potentials": {"cell_angstrom": [10.5, 10.5, 29.0], "elements": "O O O O Si O O Si Si Si O O Si O O O O Si Si O O O O O Si Si O Si O O O O O Si Si Si O Si Si Si Si O O O O O O Si O O O O O O O O O O Si Si Si O O Si O O Si O O O Si O O O Hf O O Hf O O O Hf O O Hf O Hf Hf O O O O Hf Hf Hf O O O Hf Hf O O O O O O O Hf Hf Hf Hf O O Hf Hf O O O O Hf O O Hf Hf O Hf O Hf O O O Hf O O O O O O Hf O O O O O O O Ga O O O Ga O O O Ga Sn O O O O Sn Ga O Sn O Sn", "tags": "0100101111100111011011101001101010000000011100100110101000010000011011102121121212222122211211122112222222111111122211111211211212121212222212111111111111111111111111", "positions_angstrom": [[6.782, 2.084, 7.471], [4.82, 7.655, 11.977], [2.41, 1.189, 8.269], [6.141, 0.869, 5.232], [9.86, 6.323, 14.224], [6.708, 7.78, 6.5], [0.533, 7.474, 17.973], [10.272, 2.014, 10.862], [10.278, 4.96, 9.785], [7.031, 6.576, 13.384], [4.347, 9.623, 17.495], [4.824, 8.987, 5.352], [7.979, 6.825, 6.918], [3.437, 3.262, 15.326], [4.725, 5.979, 9.986], [9.013, 5.895, 10.227], [10.348, 5.186, 8.153], [2.344, 0.544, 9.739], [8.373, 7.34, 9.825], [9.706, 1.882, 7.874], [1.204, 1.33, 10.566], [7.299, 9.589, 17.587], [6.772, 7.53, 10.051], [5.014, 4.557, 7.668], [4.791, 2.082, 10.49], [10.426, 5.354, 6.538], [1.465, 5.712, 6.086], [2.664, 2.191, 14.359], [2.077, 9.465, 9.367], [2.702, 5.34, 8.364], [1.063, 5.276, 10.797], [10.083, 3.88, 5.981], [9.999, 3.407, 10.094], [9.359, 0.531, 8.708], [7.016, 2.098, 5.858], [4.957, 0.007, 5.96], [5.346, 5.989, 5.41], [6.513, 0.741, 8.328], [1.21, 9.049, 7.992], [5.143, 7.518, 6.02], [9.977, 2.309, 6.327], [3.541, 0.83, 14.391], [1.092, 2.004, 14.932], [10.0, 7.331, 15.444], [9.336, 6.486, 6.042], [7.905, 10.429, 8.347], [3.687, 0.888, 10.551], [2.366, 6.455, 7.237], [0.948, 1.643, 5.992], [9.082, 8.436, 10.796], [6.035, 1.343, 9.741], [7.331, 5.355, 7.107], [5.632, 6.571, 14.192], [8.602, 1.874, 5.518], [4.154, 3.446, 9.81], [1.222, 7.476, 7.782], [6.362, 3.542, 5.458], [3.753, 7.246, 6.883], [2.174, 0.802, 6.672], [4.227, 7.043, 13.403], [5.979, 4.816, 6.388], [10.334, 9.829, 8.267], [5.356, 10.391, 7.557], [4.13, 4.898, 8.985], [1.809, 9.721, 6.644], [1.899, 9.527, 15.885], [5.717, 6.753, 10.976], [3.577, 0.885, 5.852], [9.235, 0.93, 10.258], [3.321, 5.762, 12.99], [9.212, 8.471, 12.42], [8.545, 7.534, 8.238], [7.558, 5.662, 21.942], [8.444, 4.518, 19.27], [2.306, 6.781, 22.239], [2.267, 7.002, 20.063], [8.227, 5.717, 14.198], [9.308, 1.53, 22.24], [9.035, 9.658, 19.899], [7.556, 8.188, 21.75], [6.372, 4.436, 16.876], [4.056, 4.198, 23.339], [4.048, 2.941, 21.756], [5.807, 8.154, 23.702], [2.306, 1.532, 22.24], [3.37, 8.054, 14.266], [5.808, 6.78, 22.234], [4.056, 9.447, 23.336], [2.309, 5.347, 23.768], [7.63, 0.89, 13.81], [0.436, 5.034, 19.126], [0.554, 8.188, 21.752], [7.464, 8.358, 19.58], [0.21, 8.977, 16.417], [4.052, 2.886, 19.67], [5.81, 5.346, 23.762], [0.555, 2.938, 21.757], [5.72, 9.494, 19.734], [5.779, 0.402, 18.264], [5.808, 1.53, 22.238], [9.308, 2.903, 23.71], [2.304, 8.155, 23.708], [5.807, 0.094, 23.765], [2.308, 0.096, 23.766], [4.056, 0.415, 21.946], [7.556, 2.938, 21.754], [5.687, 4.198, 19.463], [9.306, 5.968, 18.333], [7.416, 2.995, 19.694], [0.744, 3.1, 19.591], [3.973, 8.329, 19.517], [9.094, 2.783, 15.189], [5.809, 7.0, 20.117], [0.557, 9.443, 23.337], [7.558, 9.442, 23.335], [9.308, 0.093, 23.767], [6.087, 1.163, 16.196], [2.369, 9.471, 19.646], [6.377, 3.426, 14.526], [9.707, 1.114, 14.019], [9.292, 7.159, 20.053], [7.558, 0.413, 21.948], [2.146, 5.878, 18.243], [7.23, 10.181, 15.611], [9.306, 8.151, 23.705], [0.553, 8.689, 19.684], [0.22, 2.457, 17.802], [7.559, 4.196, 23.335], [0.116, 10.092, 18.104], [9.306, 5.345, 23.764], [0.329, 5.001, 14.06], [0.558, 4.195, 23.341], [2.3, 1.87, 20.128], [5.806, 2.906, 23.706], [6.677, 5.844, 11.966], [0.558, 0.412, 21.947], [0.559, 5.66, 21.948], [2.306, 2.905, 23.712], [9.309, 6.779, 22.235], [4.048, 8.19, 21.752], [7.667, 1.548, 18.308], [4.056, 5.664, 21.947], [1.586, 4.963, 16.591], [2.416, 2.95, 12.917], [5.722, 9.252, 14.932], [9.337, 10.245, 15.588], [9.245, 0.643, 18.748], [9.25, 4.921, 16.549], [2.714, 4.176, 19.083], [7.422, 6.842, 18.132], [5.838, 5.823, 18.534], [10.11, 7.152, 12.845], [9.452, 1.971, 20.109], [5.358, 2.46, 11.958], [7.821, 4.183, 15.573], [5.164, 2.987, 16.181], [9.794, 9.859, 12.946], [4.113, 6.648, 18.141], [7.749, 8.041, 13.135], [5.742, 1.646, 20.108], [0.279, 3.556, 16.124], [6.455, 2.126, 13.266], [10.034, 2.243, 12.424], [1.719, 4.76, 12.59], [4.488, 2.085, 17.874], [3.823, 9.585, 15.47]]}, "structure_after_r2SCAN": {"cell_angstrom": [10.5, 10.5, 29.0], "elements": "O O O O Si O O Si Si Si O O Si O O O O Si Si O O O O O Si Si O Si O O O O O Si Si Si O Si Si Si Si O O O O O O Si O O O O O O O O O O Si Si Si O O Si O O Si O O O Si O O O Hf O O Hf O O O Hf O O Hf O Hf Hf O O O O Hf Hf Hf O O O Hf Hf O O O O O O O Hf Hf Hf Hf O O Hf Hf O O O O Hf O O Hf Hf O Hf O Hf O O O Hf O O O O O O Hf O O O O O O O Ga O O O Ga O O O Ga Sn O O O O Sn Ga O Sn O Sn", "tags": "0100101111100111011011101001101010000000011100100110101000010000011011102121121212222122211211122112222222111111122211111211211212121212222212111111111111111111111111", "positions_angstrom": [[6.782, 2.084, 7.471], [4.693, 7.782, 11.883], [2.41, 1.189, 8.269], [6.141, 0.869, 5.232], [9.672, 6.517, 14.22], [6.708, 7.78, 6.5], [0.218, 7.77, 17.928], [10.254, 2.056, 10.844], [10.219, 5.02, 9.778], [6.876, 6.774, 13.362], [4.036, 9.935, 17.42], [4.824, 8.987, 5.352], [7.979, 6.825, 6.918], [3.184, 3.514, 15.254], [4.682, 5.988, 9.988], [8.928, 5.926, 10.216], [10.348, 5.186, 8.153], [2.317, 0.545, 9.74], [8.306, 7.383, 9.817], [9.706, 1.882, 7.874], [1.178, 1.346, 10.56], [6.982, 9.912, 17.588], [6.698, 7.58, 9.996], [5.014, 4.557, 7.668], [4.745, 2.09, 10.45], [10.426, 5.354, 6.538], [1.465, 5.712, 6.086], [2.42, 2.409, 14.324], [2.064, 9.463, 9.372], [2.702, 5.34, 8.364], [0.975, 5.432, 10.778], [10.083, 3.88, 5.981], [10.006, 3.458, 10.088], [9.359, 0.531, 8.708], [7.016, 2.098, 5.858], [4.957, 0.007, 5.96], [5.346, 5.989, 5.41], [6.513, 0.741, 8.328], [1.21, 9.049, 7.992], [5.143, 7.518, 6.02], [9.977, 2.309, 6.327], [3.296, 1.053, 14.341], [0.867, 2.221, 14.928], [9.768, 7.536, 15.434], [9.336, 6.486, 6.042], [7.905, 10.429, 8.347], [3.66, 0.886, 10.551], [2.366, 6.455, 7.237], [0.948, 1.643, 5.992], [8.983, 8.517, 10.764], [6.006, 1.348, 9.732], [7.331, 5.355, 7.107], [5.469, 6.805, 14.152], [8.602, 1.874, 5.518], [4.108, 3.436, 9.757], [1.222, 7.476, 7.782], [6.362, 3.542, 5.458], [3.753, 7.246, 6.883], [2.174, 0.802, 6.672], [4.078, 7.254, 13.334], [5.979, 4.816, 6.388], [10.334, 9.829, 8.267], [5.356, 10.391, 7.557], [4.13, 4.898, 8.985], [1.809, 9.721, 6.644], [1.646, 9.709, 15.785], [5.625, 6.849, 10.941], [3.577, 0.885, 5.852], [9.218, 0.969, 10.244], [3.17, 5.952, 12.986], [9.071, 8.636, 12.388], [8.545, 7.534, 8.238], [7.189, 6.038, 21.884], [8.072, 4.887, 19.26], [1.937, 7.157, 22.181], [1.912, 7.356, 20.011], [8.053, 5.916, 14.185], [8.939, 1.905, 22.182], [8.699, 10.029, 19.86], [7.187, 8.564, 21.692], [6.15, 4.654, 16.828], [3.687, 4.573, 23.281], [3.679, 3.317, 21.698], [5.438, 8.53, 23.644], [1.937, 1.908, 22.182], [3.203, 8.302, 14.14], [5.439, 7.156, 22.176], [3.687, 9.822, 23.279], [1.94, 5.723, 23.711], [7.451, 1.1, 13.804], [0.075, 5.369, 19.062], [0.184, 8.563, 21.695], [7.129, 8.73, 19.521], [-0.043, 9.212, 16.373], [3.691, 3.223, 19.603], [5.441, 5.722, 23.704], [0.186, 3.314, 21.7], [5.365, 9.848, 19.686], [5.434, 0.736, 18.21], [5.439, 1.906, 22.181], [8.938, 3.278, 23.652], [1.935, 8.53, 23.65], [5.438, 0.47, 23.707], [1.939, 0.472, 23.708], [3.687, 0.791, 21.888], [7.187, 3.314, 21.696], [5.318, 4.549, 19.39], [8.946, 6.284, 18.274], [7.055, 3.342, 19.624], [0.398, 3.453, 19.562], [3.617, 8.682, 19.47], [8.872, 3.011, 15.132], [5.455, 7.362, 20.065], [0.188, 9.819, 23.279], [7.188, 9.818, 23.277], [8.939, 0.468, 23.709], [5.785, 1.437, 16.119], [2.015, 9.814, 19.576], [6.158, 3.67, 14.46], [9.512, 1.293, 14.004], [8.939, 7.517, 19.972], [7.188, 0.789, 21.89], [1.802, 6.209, 18.203], [6.969, 10.452, 15.603], [8.937, 8.527, 23.647], [0.198, 9.02, 19.632], [-0.111, 2.734, 17.789], [7.19, 4.572, 23.277], [-0.233, 10.373, 18.025], [8.937, 5.721, 23.706], [0.155, 5.199, 14.07], [0.188, 4.57, 23.284], [1.946, 2.212, 20.071], [5.437, 3.281, 23.649], [6.562, 5.98, 11.976], [0.188, 0.787, 21.889], [0.19, 6.036, 21.89], [1.937, 3.281, 23.654], [8.94, 7.155, 22.177], [3.679, 8.566, 21.694], [7.329, 1.884, 18.241], [3.687, 6.04, 21.889], [1.336, 5.193, 16.578], [2.198, 3.14, 12.868], [5.498, 9.49, 14.906], [9.067, 10.434, 15.544], [8.938, 0.998, 18.679], [8.992, 5.146, 16.542], [2.349, 4.542, 19.12], [7.064, 7.176, 18.069], [5.489, 6.192, 18.525], [9.971, 7.331, 12.847], [9.087, 2.327, 20.052], [5.247, 2.549, 11.908], [7.591, 4.392, 15.548], [4.908, 3.272, 16.107], [9.63, 10.027, 12.926], [3.762, 6.982, 18.094], [7.592, 8.223, 13.071], [5.388, 1.997, 20.044], [0.031, 3.798, 16.089], [6.287, 2.331, 13.262], [9.952, 2.318, 12.39], [1.561, 4.97, 12.592], [4.164, 2.42, 17.8], [3.581, 9.817, 15.389]]}, "run_times": ["melt and quench of 2 cells with the learned potential PET-MAD, 64 runs (166 atoms): 2,485 to 5,979 s each on 4 vCPUs (AMD EPYC, Intel Xeon).", "r²SCAN relaxation, 128 runs (166 atoms): 150 to 1,558 s each on 16 vCPUs (AMD EPYC, Intel Xeon).", "HSE06 single point, 4 runs (166 atoms): 434 to 637 s each on 16 vCPUs (AMD EPYC)."]}